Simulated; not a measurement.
{"material": "amorphous Ba₀.₆Al₀.₄O₁.₂ on InGaAs₂", "family": "amorphous insulators on silicon, germanium and other cubic channels", "design": {"channel": "InGaAs2", "host": "Ba", "guest": "Al", "share": 0.4, "nitrogen": 0}, "what": "one periodic stack of amorphous Ba₀.₆Al₀.₄O₁.₂ and InGaAs₂(001), with two interfaces", "formula": "Al26Ba39Ga24In24As40O90", "method": "A stack is periodic, with two abrupt interfaces on InGaAs₂(001), and has no native oxide, interlayer, hydrogen or fixed charge. Both of the channel's faces end in Ga and In. The insulator has just enough extra anions to take the electrons of the faces' cut bonds. The channel is an unstrained, ordered cell of eight atoms, and not a random alloy. The insulator was melted and quenched between the faces by the learned potential PET-MAD, with every mass set to 25 u, under restraints that keep the channel whole, its back bonds free of anions, the anions apart and the film unpolarised. Then r²SCAN relaxed it for up to about eight steps at one k-point, with the channel's inner planes held, and lined up the two sides by the potentials at their atoms. The insulator's edges are medians over 6 cells of the glass alone, which PET-MAD quenched and r²SCAN relaxed. They are from PBE0 with 1/ε∞ of exact exchange, in one snapshot of PET-MAD's zero-point and 300 K vibrations. The channel's edges are HSE06's at r²SCAN's lattice, with the valence edge raised as spin–orbit coupling raises r²SCAN's. The code is our DFT code, but for the channel's lattice and spin–orbit shift and the glass's ε∞, which are VASP's.", "check_against_measurements": {"summary": "This method failed its check, against internal photoemission from one group on 12 channels and photoemission from seven groups on silicon. Between channels, a change in the insulator's conduction edge over the channel's valence edge was 0.68 eV off (root mean square), where 0.5 was allowed and predicting no change gives 0.70. A change of insulator was 0.69 eV off for electrons, against 0.64, and 0.87 for holes, against 0.92. Without silica, both were about twice as far off as predicting no change. Against internal photoemission, the conduction edges of insulators other than silica lay 0.5 eV too low on silicon, on average, and 0.5 eV too high on germanium. Barriers for holes were 0.7 eV too high on average, and Al₂O₃'s and HfO₂'s on silicon 0.9 to 2.3 eV too high. Nine of the alloy channels weren't compared, SiGe among them. The channel's gap, which the barrier for electrons subtracts, is unchecked, as are the density, the permittivity and the bonds.", "properties": {}}, "caveats": ["The potential feels no long-range field, and it sets where the ions near the interface end up, and so the interface's dipole. Melting eight pairs again in r²SCAN moved their mean barriers by up to 0.7 eV, and the standard errors leave that out.", "A stack has a gap if r²SCAN gives it over 0.3 eV at its one k-point. The others are averaged in, and the mean is unsound if they are the majority.", "By our own rule, a cell is partly crystallised if its cations' strongest Bragg peak is over half a perfect crystal's. Glassy ones have 0.15 to 0.4 of it, and some lie between.", "The hybrid's gaps of these glasses can miss those of real films by about 2 eV either way. Silica's is 9.9 eV against a measured 8.9 (Afanas'ev and Stesmans, 2000)."], "this_stack": {"electron_barrier_ev": 2.265, "hole_barrier_ev": 2.573, "r2scan_gap_at_one_k_point_ev": 1.494}, "mean_of_all_stacks": {"electron_barrier_ev": 2.666, "hole_barrier_ev": 2.172, "percent_with_a_gap": 100.0}, "partly_crystallised": false, "strongest_bragg_peak_of_the_cations": 0.181, "mean_atom_of_the_channel_faces": {"bonds_to_insulator_anions": 2.0, "bonds_to_insulator_cations": 0.188, "bonds_along_the_face": 0.0, "share_with_under_four_bonds": 0.0}, "largest_force_left_ev_angstrom": 0.066, "quench_ps": 13.8, "structure_from_learned_potential": {"lattice_angstrom": [[11.782, 0.0, 0.0], [0.0, 11.782, 0.0], [0.0, 0.0, 37.521]], "sites_fractional": [["Ga", 0.9619, 0.012, 0.3947], ["In", 0.299, 0.2943, 0.3881], ["Ga", 0.9647, 0.5155, 0.3952], ["In", 0.263, 0.7831, 0.3927], ["Ga", 0.4969, 0.9789, 0.3981], ["In", 0.7781, 0.2829, 0.3871], ["Ga", 0.5136, 0.5014, 0.3867], ["In", 0.7067, 0.7513, 0.3973], ["As", 0.1152, 0.388, 0.3568], ["As", 0.3987, 0.1264, 0.3564], ["As", 0.1045, 0.8893, 0.358], ["As", 0.3854, 0.6369, 0.3545], ["As", 0.6215, 0.3756, 0.3487], ["As", 0.8908, 0.1394, 0.3491], ["As", 0.6047, 0.8768, 0.3517], ["As", 0.8704, 0.648, 0.3566], ["Ga", 0.013, 0.2606, 0.3133], ["In", 0.2519, 0.0065, 0.3165], ["Ga", 0.002, 0.7561, 0.3157], ["In", 0.2514, 0.5052, 0.3152], ["Ga", 0.5029, 0.2472, 0.3131], ["In", 0.7521, 0.0033, 0.3147], ["Ga", 0.497, 0.7494, 0.3125], ["In", 0.7567, 0.509, 0.3136], ["As", 0.1151, 0.125, 0.2747], ["As", 0.385, 0.375, 0.2747], ["As", 0.1151, 0.625, 0.2747], ["As", 0.385, 0.875, 0.2747], ["As", 0.6151, 0.125, 0.2747], ["As", 0.885, 0.375, 0.2747], ["As", 0.6151, 0.625, 0.2747], ["As", 0.885, 0.875, 0.2747], ["Ga", 0.0, 0.0, 0.2355], ["In", 0.25, 0.25, 0.2355], ["Ga", 0.0, 0.5, 0.2355], ["In", 0.25, 0.75, 0.2355], ["Ga", 0.5, 0.0, 0.2355], ["In", 0.75, 0.25, 0.2355], ["Ga", 0.5, 0.5, 0.2355], ["In", 0.75, 0.75, 0.2355], ["As", 0.1151, 0.375, 0.1963], ["As", 0.385, 0.125, 0.1963], ["As", 0.1151, 0.875, 0.1963], ["As", 0.385, 0.625, 0.1963], ["As", 0.6151, 0.375, 0.1963], ["As", 0.885, 0.125, 0.1963], ["As", 0.6151, 0.875, 0.1963], ["As", 0.885, 0.625, 0.1963], ["Ga", 0.0, 0.25, 0.157], ["In", 0.25, 0.0, 0.157], ["Ga", 0.0, 0.75, 0.157], ["In", 0.25, 0.5, 0.157], ["Ga", 0.5, 0.25, 0.157], ["In", 0.75, 0.0, 0.157], ["Ga", 0.5, 0.75, 0.157], ["In", 0.75, 0.5, 0.157], ["As", 0.1151, 0.125, 0.1178], ["As", 0.385, 0.375, 0.1178], ["As", 0.1151, 0.625, 0.1178], ["As", 0.385, 0.875, 0.1178], ["As", 0.6151, 0.125, 0.1178], ["As", 0.885, 0.375, 0.1178], ["As", 0.6151, 0.625, 0.1178], ["As", 0.885, 0.875, 0.1178], ["Ga", 0.0011, 0.9955, 0.0767], ["In", 0.2582, 0.2428, 0.0793], ["Ga", 0.0021, 0.4946, 0.0803], ["In", 0.2473, 0.7529, 0.0791], ["Ga", 0.5038, 0.0024, 0.0774], ["In", 0.7507, 0.2529, 0.0773], ["Ga", 0.4975, 0.5004, 0.0791], ["In", 0.7438, 0.7611, 0.0788], ["As", 0.1217, 0.3699, 0.0426], ["As", 0.3959, 0.1317, 0.0374], ["As", 0.1135, 0.8618, 0.0352], ["As", 0.3834, 0.6269, 0.0416], ["As", 0.6166, 0.3869, 0.0376], ["As", 0.8929, 0.1306, 0.0384], ["As", 0.6251, 0.891, 0.0357], ["As", 0.886, 0.6274, 0.0446], ["Ga", 0.0326, 0.2354, 0.0006], ["In", 0.2725, 0.982, 0.0046], ["Ga", 0.0006, 0.7078, 0.9975], ["In", 0.235, 0.5094, 0.0042], ["Ga", 0.5218, 0.2557, 0.9961], ["In", 0.7442, 0.0473, 0.9951], ["Ga", 0.5001, 0.754, 0.0046], ["In", 0.7295, 0.5472, 0.0039], ["O", 0.5401, 0.3948, 0.8622], ["Ba", 0.7319, 0.8102, 0.9364], ["O", 0.8802, 0.9737, 0.7971], ["Al", 0.5742, 0.2677, 0.735], ["O", 0.1101, 0.0127, 0.8073], ["O", 0.6808, 0.7463, 0.4538], ["Ba", 0.0697, 0.3408, 0.4496], ["Ba", 0.139, 0.3305, 0.8663], ["Al", 0.8286, 0.5668, 0.6539], ["Al", 0.1947, 0.5019, 0.6861], ["Al", 0.3585, 0.1086, 0.551], ["O", 0.7695, 0.0002, 0.5541], ["O", 0.5464, 0.6845, 0.7396], ["O", 0.5997, 0.3023, 0.6148], ["O", 0.9512, 0.005, 0.872], ["Ba", 0.7642, 0.334, 0.4854], ["O", 0.9504, 0.23, 0.4953], ["O", 0.3491, 0.4424, 0.8193], ["O", 0.2256, 0.5053, 0.4798], ["Al", 0.6912, 0.3048, 0.6524], ["O", 0.8429, 0.7718, 0.5374], ["O", 0.4114, 0.7973, 0.7906], ["O", 0.7347, 0.4503, 0.6422], ["O", 0.2524, 0.2829, 0.9619], ["Al", 0.648, 0.4362, 0.5994], ["O", 0.8676, 0.5617, 0.6989], ["Al", 0.6882, 0.371, 0.8577], ["O", 0.7309, 0.4506, 0.5618], ["Ba", 0.388, 0.3636, 0.476], ["Ba", 0.2515, 0.5926, 0.5429], ["O", 0.934, 0.6654, 0.7636], ["O", 0.1074, 0.6005, 0.7099], ["Al", 0.0883, 0.5507, 0.6082], ["O", 0.6838, 0.1919, 0.7563], ["O", 0.4659, 0.0464, 0.8529], ["O", 0.2601, 0.0061, 0.5729], ["Ba", 0.0711, 0.8658, 0.5536], ["O", 0.3378, 0.5179, 0.6994], ["Ba", 0.9878, 0.3055, 0.6411], ["O", 0.7937, 0.2043, 0.6458], ["O", 0.9656, 0.2187, 0.7042], ["O", 0.6567, 0.8192, 0.589], ["Ba", 0.3135, 0.3633, 0.753], ["O", 0.4146, 0.4112, 0.4111], ["O", 0.766, 0.6432, 0.8938], ["Al", 0.3856, 0.8996, 0.9381], ["O", 0.4898, 0.0409, 0.5521], ["Al", 0.5463, 0.799, 0.7708], ["Ba", 0.0391, 0.8622, 0.7594], ["O", 0.9498, 0.5605, 0.627], ["O", 0.9832, 0.3264, 0.9643], ["Al", 0.0537, 0.3081, 0.7279], ["O", 0.9842, 0.4945, 0.9088], ["O", 0.8626, 0.8575, 0.6123], ["Al", 0.976, 0.5617, 0.732], ["O", 0.0777, 0.5738, 0.9776], ["O", 0.6101, 0.665, 0.9799], ["Ba", 0.6137, 0.6329, 0.5449], ["O", 0.7399, 0.4636, 0.8243], ["O", 0.1428, 0.1527, 0.9054], ["Ba", 0.2494, 0.0139, 0.862], ["Ba", 0.6268, 0.9538, 0.5066], ["Al", 0.1422, 0.6212, 0.4639], ["O", 0.835, 0.5215, 0.9587], ["O", 0.1245, 0.6866, 0.5915], ["O", 0.8249, 0.9421, 0.408], ["O", 0.0358, 0.5713, 0.4349], ["O", 0.2241, 0.7275, 0.4433], ["O", 0.0882, 0.4487, 0.5733], ["Ba", 0.5561, 0.5328, 0.6933], ["Ba", 0.4601, 0.2186, 0.8157], ["O", 0.739, 0.192, 0.4318], ["O", 0.4215, 0.599, 0.8773], ["Al", 0.6673, 0.5924, 0.4583], ["O", 0.6259, 0.5802, 0.4119], ["O", 0.3843, 0.8381, 0.9818], ["Al", 0.9818, 0.4723, 0.9563], ["O", 0.1114, 0.1112, 0.9814], ["Ba", 0.429, 0.7212, 0.4655], ["Ba", 0.8038, 0.0772, 0.7018], ["Ba", 0.9143, 0.5603, 0.5428], ["O", 0.5429, 0.4036, 0.7521], ["O", 0.6443, 0.7668, 0.8065], ["Al", 0.1274, 0.1602, 0.7984], ["Al", 0.7266, 0.8226, 0.6325], ["Ba", 0.4272, 0.8588, 0.5882], ["Ba", 0.038, 0.7804, 0.66], ["O", 0.79, 0.5512, 0.4812], ["O", 0.7125, 0.2246, 0.8511], ["Al", 0.2575, 0.098, 0.6119], ["O", 0.939, 0.7803, 0.9608], ["O", 0.3339, 0.051, 0.6486], ["Ba", 0.8361, 0.3106, 0.7858], ["Ba", 0.8759, 0.1981, 0.9021], ["Al", 0.9484, 0.0854, 0.4802], ["Ba", 0.1056, 0.2124, 0.5481], ["Ba", 0.2284, 0.04, 0.4598], ["Ba", 0.8261, 0.6721, 0.8252], ["O", 0.9936, 0.4235, 0.7508], ["Al", 0.834, 0.5232, 0.9097], ["O", 0.1558, 0.3617, 0.698], ["O", 0.3276, 0.5123, 0.9576], ["O", 0.8819, 0.3967, 0.4143], ["O", 0.4838, 0.3261, 0.9532], ["O", 0.8061, 0.0254, 0.9438], ["O", 0.4463, 0.1899, 0.7401], ["Ba", 0.1561, 0.0734, 0.6924], ["O", 0.0147, 0.0787, 0.4361], ["O", 0.3254, 0.3893, 0.8957], ["Ba", 0.7626, 0.7683, 0.721], ["O", 0.5251, 0.9098, 0.923], ["O", 0.0825, 0.6837, 0.5033], ["O", 0.7423, 0.6902, 0.6538], ["O", 0.2007, 0.8744, 0.7092], ["O", 0.6199, 0.1537, 0.9779], ["Ba", 0.5653, 0.5241, 0.9252], ["Ba", 0.9003, 0.7773, 0.4704], ["O", 0.601, 0.9182, 0.7488], ["O", 0.7534, 0.4024, 0.8991], ["O", 0.3288, 0.208, 0.5866], ["Al", 0.2079, 0.153, 0.947], ["O", 0.997, 0.1927, 0.8228], ["Ba", 0.5457, 0.5485, 0.799], ["Ba", 0.4801, 0.013, 0.6996], ["O", 0.3003, 0.1677, 0.5128], ["Ba", 0.3826, 0.3708, 0.6267], ["O", 0.9304, 0.9001, 0.7039], ["O", 0.2963, 0.8339, 0.9066], ["Ba", 0.2278, 0.6365, 0.9123], ["Ba", 0.5624, 0.1239, 0.9101], ["O", 0.3771, 0.9009, 0.4184], ["Ba", 0.3038, 0.7158, 0.7359], ["Al", 0.7425, 0.0426, 0.4338], ["O", 0.2531, 0.2403, 0.4381], ["Al", 0.4032, 0.4589, 0.8618], ["O", 0.6609, 0.9274, 0.6588], ["O", 0.1329, 0.2159, 0.7558], ["O", 0.8118, 0.0219, 0.4757], ["O", 0.3062, 0.0317, 0.949], ["Ba", 0.0185, 0.9561, 0.9342], ["Al", 0.9714, 0.0377, 0.8275], ["Al", 0.7935, 0.8647, 0.57], ["O", 0.5258, 0.5209, 0.6003], ["O", 0.4204, 0.743, 0.533], ["O", 0.1874, 0.5053, 0.6398], ["O", 0.549, 0.5419, 0.4823], ["Al", 0.3459, 0.3719, 0.9419], ["O", 0.6068, 0.2947, 0.6897], ["O", 0.1193, 0.1424, 0.6218], ["Ba", 0.6806, 0.024, 0.8035], ["Ba", 0.6571, 0.088, 0.6014], ["Ba", 0.4768, 0.813, 0.8562], ["O", 0.2445, 0.2041, 0.823], ["O", 0.0502, 0.0151, 0.5065], ["O", 0.5973, 0.0019, 0.4352]]}, "structure_after_r2scan": {"lattice_angstrom": [[11.782, 0.0, 0.0], [0.0, 11.782, 0.0], [0.0, 0.0, 37.521]], "sites_fractional": [["Ga", 0.9512, 0.0054, 0.3952], ["In", 0.2872, 0.2836, 0.3888], ["Ga", 0.9748, 0.5022, 0.3891], ["In", 0.2508, 0.7799, 0.3923], ["Ga", 0.4878, 0.9691, 0.3973], ["In", 0.7635, 0.2754, 0.386], ["Ga", 0.5044, 0.4917, 0.3861], ["In", 0.7072, 0.7362, 0.3984], ["As", 0.1153, 0.3788, 0.3536], ["As", 0.3958, 0.1219, 0.3561], ["As", 0.0967, 0.888, 0.3571], ["As", 0.3798, 0.6346, 0.3551], ["As", 0.6134, 0.3723, 0.347], ["As", 0.8851, 0.1344, 0.349], ["As", 0.6039, 0.8662, 0.353], ["As", 0.8731, 0.6451, 0.3561], ["Ga", 0.0077, 0.2548, 0.3128], ["In", 0.2486, 0.0036, 0.3168], ["Ga", 0.9991, 0.7539, 0.3151], ["In", 0.2507, 0.5031, 0.3149], ["Ga", 0.4973, 0.2431, 0.3126], ["In", 0.7471, 0.9968, 0.3155], ["Ga", 0.4944, 0.7461, 0.313], ["In", 0.7552, 0.507, 0.3143], ["As", 0.1151, 0.125, 0.2747], ["As", 0.385, 0.375, 0.2747], ["As", 0.1151, 0.625, 0.2747], ["As", 0.385, 0.875, 0.2747], ["As", 0.6151, 0.125, 0.2747], ["As", 0.885, 0.375, 0.2747], ["As", 0.6151, 0.625, 0.2747], ["As", 0.885, 0.875, 0.2747], ["Ga", 0.0, 0.0, 0.2355], ["In", 0.25, 0.25, 0.2355], ["Ga", 0.0, 0.5, 0.2355], ["In", 0.25, 0.75, 0.2355], ["Ga", 0.5, 0.0, 0.2355], ["In", 0.75, 0.25, 0.2355], ["Ga", 0.5, 0.5, 0.2355], ["In", 0.75, 0.75, 0.2355], ["As", 0.1151, 0.375, 0.1963], ["As", 0.385, 0.125, 0.1963], ["As", 0.1151, 0.875, 0.1963], ["As", 0.385, 0.625, 0.1963], ["As", 0.6151, 0.375, 0.1963], ["As", 0.885, 0.125, 0.1963], ["As", 0.6151, 0.875, 0.1963], ["As", 0.885, 0.625, 0.1963], ["Ga", 0.0, 0.25, 0.157], ["In", 0.25, 0.0, 0.157], ["Ga", 0.0, 0.75, 0.157], ["In", 0.25, 0.5, 0.157], ["Ga", 0.5, 0.25, 0.157], ["In", 0.75, 0.0, 0.157], ["Ga", 0.5, 0.75, 0.157], ["In", 0.75, 0.5, 0.157], ["As", 0.1151, 0.125, 0.1178], ["As", 0.385, 0.375, 0.1178], ["As", 0.1151, 0.625, 0.1178], ["As", 0.385, 0.875, 0.1178], ["As", 0.6151, 0.125, 0.1178], ["As", 0.885, 0.375, 0.1178], ["As", 0.6151, 0.625, 0.1178], ["As", 0.885, 0.875, 0.1178], ["Ga", 0.0018, 0.9935, 0.0764], ["In", 0.2591, 0.2416, 0.0789], ["Ga", 0.0038, 0.4919, 0.0804], ["In", 0.2479, 0.7516, 0.0787], ["Ga", 0.5043, 0.0007, 0.0773], ["In", 0.7514, 0.2514, 0.0771], ["Ga", 0.4991, 0.4977, 0.0789], ["In", 0.7453, 0.7591, 0.0787], ["As", 0.1184, 0.3647, 0.0422], ["As", 0.3957, 0.127, 0.0367], ["As", 0.1102, 0.8561, 0.0341], ["As", 0.3823, 0.6218, 0.0415], ["As", 0.6138, 0.38, 0.0366], ["As", 0.8915, 0.1264, 0.0383], ["As", 0.6236, 0.8857, 0.0354], ["As", 0.8838, 0.6204, 0.0447], ["Ga", 0.0319, 0.2277, 0.9999], ["In", 0.2726, 0.9752, 0.0044], ["Ga", 0.9972, 0.6948, 0.997], ["In", 0.2344, 0.5028, 0.0044], ["Ga", 0.5222, 0.2447, 0.9946], ["In", 0.7441, 0.0384, 0.9947], ["Ga", 0.499, 0.7473, 0.0044], ["In", 0.7275, 0.5405, 0.0035], ["O", 0.5287, 0.3705, 0.8637], ["Ba", 0.7284, 0.7986, 0.9356], ["O", 0.8627, 0.9209, 0.805], ["Al", 0.5584, 0.2294, 0.7349], ["O", 0.095, 0.9767, 0.8066], ["O", 0.6923, 0.7192, 0.4544], ["Ba", 0.0331, 0.308, 0.4449], ["Ba", 0.1357, 0.315, 0.861], ["Al", 0.8074, 0.5321, 0.6518], ["Al", 0.1736, 0.4642, 0.6859], ["Al", 0.3411, 0.084, 0.5507], ["O", 0.7447, 0.9666, 0.5521], ["O", 0.5284, 0.6479, 0.7397], ["O", 0.5726, 0.2708, 0.6143], ["O", 0.9653, 0.9778, 0.8752], ["Ba", 0.7348, 0.299, 0.4951], ["O", 0.9385, 0.2071, 0.4988], ["O", 0.3333, 0.41, 0.8214], ["O", 0.2487, 0.5222, 0.4778], ["Al", 0.6688, 0.2724, 0.6508], ["O", 0.8114, 0.7373, 0.5364], ["O", 0.3916, 0.766, 0.789], ["O", 0.7088, 0.4191, 0.6404], ["O", 0.2506, 0.2694, 0.9648], ["Al", 0.6234, 0.402, 0.5971], ["O", 0.85, 0.5266, 0.6965], ["Al", 0.6776, 0.3482, 0.8595], ["O", 0.7079, 0.4093, 0.5595], ["Ba", 0.3751, 0.3497, 0.4751], ["Ba", 0.2287, 0.5959, 0.5415], ["O", 0.9111, 0.6277, 0.762], ["O", 0.0873, 0.56, 0.7107], ["Al", 0.0673, 0.5252, 0.6068], ["O", 0.6672, 0.1543, 0.7569], ["O", 0.452, 0.0231, 0.852], ["O", 0.2446, 0.9767, 0.5709], ["Ba", 0.0345, 0.8774, 0.5669], ["O", 0.3178, 0.4778, 0.6984], ["Ba", 0.9646, 0.2706, 0.6395], ["O", 0.7719, 0.1734, 0.6425], ["O", 0.9459, 0.1797, 0.7004], ["O", 0.6325, 0.7886, 0.5894], ["Ba", 0.2934, 0.3184, 0.7519], ["O", 0.4044, 0.4013, 0.41], ["O", 0.7574, 0.6262, 0.8933], ["Al", 0.3781, 0.8861, 0.9374], ["O", 0.4729, 0.0173, 0.5511], ["Al", 0.5271, 0.7655, 0.7701], ["Ba", 0.0184, 0.8246, 0.7604], ["O", 0.9265, 0.5201, 0.6241], ["O", 0.981, 0.3159, 0.9633], ["Al", 0.0312, 0.268, 0.7254], ["O", 0.9788, 0.4834, 0.9079], ["O", 0.8393, 0.8313, 0.6103], ["Al", 0.9532, 0.5223, 0.7312], ["O", 0.0758, 0.5626, 0.9766], ["O", 0.6079, 0.6577, 0.9793], ["Ba", 0.5964, 0.6033, 0.5428], ["O", 0.725, 0.4368, 0.8243], ["O", 0.1396, 0.1489, 0.905], ["Ba", 0.2305, 0.9973, 0.8638], ["Ba", 0.6049, 0.921, 0.5036], ["Al", 0.1352, 0.6071, 0.4609], ["O", 0.8314, 0.5095, 0.9584], ["O", 0.0949, 0.6674, 0.593], ["O", 0.8151, 0.9355, 0.4079], ["O", 0.0492, 0.5363, 0.4302], ["O", 0.1982, 0.7314, 0.4424], ["O", 0.0831, 0.4286, 0.5705], ["Ba", 0.5374, 0.4911, 0.6951], ["Ba", 0.4486, 0.1944, 0.8159], ["O", 0.7373, 0.1845, 0.4316], ["O", 0.4108, 0.5776, 0.8762], ["Al", 0.6664, 0.5647, 0.4571], ["O", 0.6186, 0.5681, 0.4108], ["O", 0.3821, 0.8315, 0.9818], ["Al", 0.9784, 0.4617, 0.9556], ["O", 0.1069, 0.101, 0.981], ["Ba", 0.4113, 0.6843, 0.4615], ["Ba", 0.7789, 0.045, 0.6995], ["Ba", 0.8997, 0.5376, 0.5385], ["O", 0.5256, 0.3644, 0.7527], ["O", 0.6229, 0.7376, 0.8064], ["Al", 0.1078, 0.1237, 0.7965], ["Al", 0.7071, 0.7922, 0.6321], ["Ba", 0.4098, 0.8327, 0.5864], ["Ba", 0.0212, 0.7315, 0.6636], ["O", 0.779, 0.5004, 0.4798], ["O", 0.7009, 0.2013, 0.8533], ["Al", 0.2338, 0.0649, 0.6107], ["O", 0.9332, 0.7628, 0.9601], ["O", 0.3036, 0.0108, 0.6476], ["Ba", 0.816, 0.2771, 0.7876], ["Ba", 0.8786, 0.1786, 0.9032], ["Al", 0.9318, 0.0653, 0.4828], ["Ba", 0.0979, 0.2122, 0.5485], ["Ba", 0.2143, 0.0203, 0.461], ["Ba", 0.8081, 0.6517, 0.8251], ["O", 0.9694, 0.3825, 0.7484], ["Al", 0.8277, 0.5077, 0.9096], ["O", 0.1347, 0.3231, 0.696], ["O", 0.3254, 0.5, 0.9575], ["O", 0.8801, 0.3893, 0.4044], ["O", 0.4798, 0.3136, 0.952], ["O", 0.8073, 0.0098, 0.944], ["O", 0.4298, 0.1529, 0.7387], ["Ba", 0.1256, 0.0273, 0.6911], ["O", 0.0008, 0.0659, 0.4382], ["O", 0.3109, 0.371, 0.8969], ["Ba", 0.7422, 0.7335, 0.7198], ["O", 0.5169, 0.892, 0.9211], ["O", 0.0588, 0.6487, 0.4998], ["O", 0.7271, 0.659, 0.6523], ["O", 0.1776, 0.8269, 0.7081], ["O", 0.6209, 0.1441, 0.9759], ["Ba", 0.558, 0.5133, 0.9256], ["Ba", 0.9029, 0.7859, 0.4741], ["O", 0.5844, 0.8822, 0.7474], ["O", 0.7475, 0.3859, 0.8994], ["O", 0.3054, 0.1784, 0.5873], ["Al", 0.2031, 0.1443, 0.9468], ["O", 0.9785, 0.1548, 0.8212], ["Ba", 0.5307, 0.5158, 0.7993], ["Ba", 0.4549, 0.9738, 0.6996], ["O", 0.2849, 0.149, 0.5131], ["Ba", 0.3558, 0.3528, 0.6232], ["O", 0.9122, 0.8693, 0.7049], ["O", 0.2847, 0.8178, 0.9075], ["Ba", 0.2162, 0.6173, 0.9122], ["Ba", 0.553, 0.1079, 0.909], ["O", 0.3675, 0.8933, 0.4176], ["Ba", 0.284, 0.6737, 0.7371], ["Al", 0.7321, 0.0351, 0.4339], ["O", 0.234, 0.2284, 0.4378], ["Al", 0.3922, 0.4353, 0.8632], ["O", 0.6409, 0.895, 0.6589], ["O", 0.1089, 0.1732, 0.7529], ["O", 0.7928, 0.0108, 0.4764], ["O", 0.3011, 0.021, 0.9475], ["Ba", 0.0221, 0.937, 0.938], ["Al", 0.9603, 0.9996, 0.8298], ["Al", 0.7653, 0.8315, 0.5687], ["O", 0.5021, 0.488, 0.5955], ["O", 0.4154, 0.7267, 0.5288], ["O", 0.1624, 0.4805, 0.6398], ["O", 0.5432, 0.5184, 0.4801], ["Al", 0.3397, 0.358, 0.9428], ["O", 0.5957, 0.2571, 0.6901], ["O", 0.0906, 0.1008, 0.6167], ["Ba", 0.6632, 0.9867, 0.8029], ["Ba", 0.6359, 0.0547, 0.6006], ["Ba", 0.4582, 0.7913, 0.8558], ["O", 0.2269, 0.1763, 0.8184], ["O", 0.0213, 0.9734, 0.5065], ["O", 0.5871, 0.9944, 0.4344]]}, "definitions": "The barrier for holes is the channel's valence edge less the insulator's, and that for electrons is the insulator's conduction edge less the channel's. By our own rule, the glass's valence edge passes over one filled level for every 20 anions, which in oxides usually puts it 0.2 to 0.7 eV under the highest, and with nitrogen can put it further. Its conduction edge passes over up to as many empty levels that are spread over fewer than ten atoms.", "run_times": ["r²SCAN and HSE06 on the channel's crystal in our DFT code (8 atoms): 279 s on 16 vCPUs (AMD EPYC).", "melt, quench and vibrations of the glass with PET-MAD, 6 runs (99 atoms): 1,309 to 2,111 s each on 4 vCPUs (AMD EPYC).", "r²SCAN relaxation of the glass in our DFT code, 6 runs (99 atoms): 98 to 584 s each on 16 vCPUs (AMD EPYC).", "levels of the glass in our DFT code, once with HSE06 and twice with dielectric-dependent PBE0, 6 runs (99 atoms): 202 to 371 s each on 16 vCPUs (AMD EPYC).", "melt and quench of the insulator on the channel with PET-MAD, 10 runs (243 atoms): 943 to 1,547 s each on 16 vCPUs (AMD EPYC).", "r²SCAN relaxation of the stack in our DFT code, 10 runs (243 atoms): 413 to 947 s each on 16 vCPUs (AMD EPYC, Intel Xeon)."]}